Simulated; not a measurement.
{"formula": "Sc3Ni20P6", "space_group": "Fm-3m", "property": "optical response and colour of a metal", "method": {"name": "r²SCAN", "program": "dft", "known_error": "In our tests on 21 metals, its reflectance near 633 nm missed the measured one by 4 percentage points in the median, but by 19 to 28 in copper, TiN and AuAl₂, and in an earlier test by 38 in VN."}, "notes": ["The spectrum is that of independent particles, without local fields or spin–orbit coupling. The free electrons' damping isn't calculated, but taken as 0.1 eV. The transitions between bands are smeared by 0.1 eV, and their lifetimes, which would smooth peaks and dips, are left out.", "A reflectance is a flat surface's at normal incidence, and the colour is that of its mirror reflection in daylight. They and ε are means over polarisations. The film is free-standing and has that mean ε, and the sunlight is AM1.5G. The sphere is far smaller than the wavelength, and a value for a range is a mean over photon energy.", "The lowest plasmon is taken as the first energy at which ε₁ rises through zero with an ε₂ under 2, or under 5 if that zero is sharp. The strongest peak of energy loss can lie far higher. Over 8 eV ε₁ often grazes zero, so the plasmon can be many eV wide, and another zero could have counted. Its energy hasn't been tested against measurement."], "structure": {"cell": {"a": 11.051}, "sites": [["Sc", "4a", 0, 0, 0], ["Sc", "8c", 0.25, 0.25, 0.25], ["Ni", "32f", 0.3846, 0.3846, 0.3846], ["Ni", "48h", 0, 0.1756, 0.1756], ["P", "24e", 0.2618, 0, 0]], "relaxed_in": "r²SCAN", "starting_structure": "a calculated one from the Alexandria database"}, "values": {"unscreened_plasma_energy_of_free_electrons_eV": 1.99, "lowest_plasmon_eV": 19.92, "interband_onset_eV": null, "reflectance_percent": {"450 nm": 52, "550 nm": 50, "633 nm": 51, "650 nm": 51}, "permittivity_at_633_nm": {"ε1": 3.3, "ε2": 20}, "interband_ε2": {"0.5 eV": 43, "0.75 eV": 48, "1 eV": 46, "1.25 eV": 39, "1.5 eV": 23, "2 eV": 20, "3 eV": 13, "5 eV": 7.3}, "colour_CIELAB": {"L*": 77, "a*": 0, "b*": 0, "C*": 0}, "sunlight_absorbed_by_an_opaque_piece_percent": 44, "daylight_through_a_10_nm_film_percent": 23, "absorption_of_a_small_sphere_in_water_um2_per_um3": {"400 to 700 nm": 15, "700 to 1350 nm": 4.9}, "mean_interband_ε2_from_800_to_2500_nm": 42}, "ground_state": {"method": "r²SCAN", "program": "dft", "energy_above_hull_meV_per_atom": 11, "magnetic_order": "none"}, "notes_on_the_results": {"notes": ["The mean ε₁ first rises through zero at 0.33 eV, but with an ε₂ of 72 that is too damped to count as a plasmon. The lowest zero that is sharp, or has little loss, is the plasmon at 19.92 eV.", "The mean ε₂ of the transitions between bands is already over 1 at 0.3 eV, the lowest energy that is looked at, so no onset is given. A clear window, in which it stays under 1 just above the plasmon, is looked for only where the plasmon lies under 5 eV.", "The absorption of a small sphere of it in water has no strong, clear peak between 0.5 and 5 eV, but rises to 60 μm² per μm³ by 5 eV. The sphere's plasmon needs ε₁ near −3.5 and a small ε₂."]}, "run_times": {"this_property": ["r²SCAN single point with independent-particle optics (29 atoms, 6×6×6 k-mesh, 437 bands, k·p interpolation between the k-points): 7.0 min on 4 vCPUs (Intel Xeon)."]}}